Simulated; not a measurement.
{"formula": "ScHfPt4In2", "space_group": "P-6m2", "property": "relaxed structure and formation energy", "method": {"name": "r²SCAN", "program": "our DFT code", "known_error": "On alloys and other crystals with few anions or none in our tests, it missed measured formation enthalpies by 0.05 eV per atom and volumes by 1.5% on average. Its competing phases and elements may have used any of our builds. Put on one zero, their energies agreed within 0.13 meV per atom in nine of ten, but about one magnetic run in fifty ended in another state."}, "notes": ["A learned potential took the relaxation's first steps, and DFT finished it. No distortion of lower symmetry was looked for, except any that an order of spins or orbitals brings, so the crystal may be unstable against one.", "The values with spin–orbit coupling rest on a further run, with no atom moved. All the others leave it out. In our tests on six compounds, our DFT code and VASP differed by 0.01 eV per atom on average in the coupling's effect on the formation energy.", "The hull is built from a list of measured and predicted phases of these elements, in the same method. Most of those were relaxed by a learned potential and then loosely by DFT, which in a few left the potential's cell as it was.", "In our tests the cohesive energies of 22 transition metals missed by 0.4 eV per atom on average, and a compound carries its elements' errors in proportion.", "The states at the Fermi level are averaged over about 0.1 eV.", "A label such as Pt1 counts that element's sites, in the structure's order.", "The formation energy is relative to hcp Sc (ferromagnetic in r²SCAN, unlike the real metal; the moments lower that metal by about 40 meV per Sc atom), hcp Hf, fcc Pt and tetragonal In.", "Our list of phases has no other structure of this formula, so none was compared."], "structure": {"cell": {"a": 4.47, "c": 8.593}, "sites": [["Sc", "1a", 0, 0, 0], ["Hf", "1d", "1/3", "2/3", 0.5], ["Pt", "2g", 0, 0, 0.3434], ["Pt", "2h", "1/3", "2/3", 0.1616], ["In", "2i", "2/3", "1/3", 0.2423]], "relaxed_in": "r²SCAN", "before_relaxation": {"source": "a calculated one from the Open Quantum Materials Database", "space_group": "P-6m2", "cell": {"a": 4.501, "c": 8.61}, "sites": [["Sc", "1a", 0, 0, 0], ["Hf", "1d", "1/3", "2/3", 0.5], ["Pt", "2g", 0, 0, 0.3433], ["Pt", "2h", "1/3", "2/3", 0.1618], ["In", "2i", "2/3", "1/3", 0.2415]]}}, "values": {"formation_energy_eV_per_atom": -0.957, "energy_above_hull_meV_per_atom": 50, "cohesive_energy_eV_per_atom": 5.7, "band_gap_eV": 0.0, "states_at_fermi_level_per_eV_per_atom": 0.55, "unenhanced_sommerfeld_coefficient_mJ_per_K2_per_mol_of_atoms": 1.3, "density_g_per_cm3": 13.77, "volume_Å3_per_atom": 18.59, "magnetic_order": "none", "formation_energy_with_spin_orbit_eV_per_atom": -0.936, "band_gap_with_spin_orbit_eV": 0.0, "states_at_fermi_level_with_spin_orbit_per_eV_per_atom": 0.56, "dimensions_of_bonding": 3, "is_polar": false, "nearest_neighbours_Å": {"Pt–In": 2.67, "Pt–Pt": 2.69, "Hf–Pt": 2.91, "Sc–Pt": 2.93}, "neighbours": {"Sc": "8 Pt (6 at 2.93 and 2 at 2.95 Å) and 6 In at 3.32 Å", "Hf": "8 Pt at 2.91 Å and 6 In at 3.40 Å", "Pt1": "4 Pt (1 at 2.69 and 3 at 3.02 Å), 3 In at 2.72 Å, 3 Hf at 2.91 Å and 1 Sc at 2.95 Å", "Pt2": "3 In at 2.67 Å, 4 Pt (1 at 2.78 and 3 at 3.02 Å), 1 Hf at 2.91 Å and 3 Sc at 2.93 Å", "In": "6 Pt (3 at 2.67 and 3 at 2.72 Å), 3 Sc at 3.32 Å and 3 Hf at 3.40 Å"}, "lowest_mixture_of_other_formulas": [{"formula": "ScPtIn", "space_group": "P-62m", "share_of_atoms": 0.375, "formation_energy_eV_per_atom": -1.027, "structure_is_from": "the Materials Project"}, {"formula": "HfPt3", "space_group": "P6_3/mmc", "share_of_atoms": 0.341, "formation_energy_eV_per_atom": -1.15, "structure_is_from": "the Materials Project"}, {"formula": "PtIn2", "space_group": "Fm-3m", "share_of_atoms": 0.188, "formation_energy_eV_per_atom": -0.608, "structure_is_from": "the Materials Project"}, {"formula": "Hf7Pt10", "space_group": "Cmce", "share_of_atoms": 0.097, "formation_energy_eV_per_atom": -1.201, "structure_is_by_analogy": true}], "energy_above_that_mixture_meV_per_atom": 50}, "notes_on_the_results": {"notes": ["No lower state came from starting with parallel spins."]}, "run_times": {"relaxation_and_ground_state": ["The learned potential PET-MAD, first guess at the structure, which DFT may not use (8 atoms): 17 s on 4 vCPUs (AMD EPYC).", "Our DFT code, r²SCAN single point, 5 runs (8 atoms): from 9 s (75 k-points, spin-polarised) to 38 s (726 k-points) on 4 vCPUs (AMD EPYC), summing to 2.0 min.", "Our DFT code, r²SCAN relaxation (8 atoms, 405 k-points, 5 steps): 38 s on 4 vCPUs (AMD EPYC).", "Our DFT code, r²SCAN single point with band energies (8 atoms, 405 k-points, bands at 147 k-points): 26 s on 4 vCPUs (AMD EPYC).", "Our DFT code, r²SCAN single point with density of states (8 atoms, 196 k-points, 1,568-point k-mesh for the density of states): 42 s on 4 vCPUs (AMD EPYC).", "Our DFT code, r²SCAN+SOC single point with density of states (8 atoms, 196 k-points, 1,568-point k-mesh for the density of states): 26 s on 16 vCPUs (AMD EPYC).", "Together these used 23 vCPU-minutes."]}}